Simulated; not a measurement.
{"formula": "CaNbSi2O7", "space_group": "C2", "property": "phonon spectrum", "method": {"name": "harmonic phonons by finite displacements in r²SCAN", "program": "The DFT code for the forces and phonopy 4.13 for the dynamical matrices, with our own scripts for the force constants, their interpolation and the sums", "known_error": "In our tests of r²SCAN on magnetic insulators, mostly with a U, the highest optical frequency at Γ, without any longitudinal shift, was typically 1% from the measured one and at worst 35% (17 crystals), and the entropy, which lacks the spins' part, up to 22% too low (4). Those tests had phonopy's usual interpolation, and not this one, which hasn't been tested against measurement. It's least sure for the softest sound waves, which it can make too stiff or too soft, and so for the displacements, above all in layers, chains or molecules."}, "notes": ["The force constants are from frozen waves at 6 distinct wavevectors, on a superlattice that is at least 9 Å across.", "The LO–TO splitting is from Born charges and ε∞ found by perturbation theory with PBEsol+U, on the crystal as relaxed in PBEsol+U, with a U of 3.5 eV on Nb, so the longitudinal modes and the highest frequency are less sure than the rest.", "The optical frequencies at Γ are without the shift of the longitudinal modes.", "On a superlattice under 10 Å across the displacements may be off by 5% or more, since it has few of the long waves on which they rest.", "The sums over the modes are given whether or not the crystal survives to each temperature, and leave out anharmonicity, thermal expansion and the spins' part.", "An instability between the calculated wavevectors could be missed, as could a weak one to a uniform strain.", "The Debye temperature is that of a Debye spectrum with the same mean frequency, and can lie far from the usual one, which rests on the sound waves.", "Wavevectors q are in the reciprocal axes of the conventional cell. After ≡ comes the shortest equivalent one.", "The remaining notes are on the crystal's structure and ground state.", "r²SCAN can choose the wrong magnetic order, or give one to a crystal that really has none."], "caution": "The crystal's structure or ground state is in some doubt; see the notes after the results.", "values": {"has_imaginary_modes": false, "highest_frequency_cm-1": 1087, "optical_frequencies_at_gamma_cm-1": [100, 156, 160, 178, 203, 216, 238, 266, 277, 289, 330, 370, 371, 376, 411, 435, 437, 475, 498, 530, 558, 594, 671, 832, 864, 914, 938, 951, 979, 1023], "highest_longitudinal_frequency_at_gamma_cm-1": 1087, "frequencies_at_zone_boundary_cm-1": {"q = (1/2, 1/2, 0)": [75, 87, 137, 146, 160, 166, 191, 208, 215, 253, 262, 278, 296, 329, 352, 364, 385, 420, 441, 462, 482, 488, 543, 572, 605, 675, 850, 888, 901, 947, 976, 1008, 1069], "q = (1, 0, 0) ≡ (0, 1, 0)": [83, 105, 160, 166, 168, 181, 192, 220, 221, 256, 264, 291, 296, 335, 353, 356, 386, 436, 436, 449, 468, 479, 528, 557, 580, 710, 826, 888, 915, 955, 966, 1032, 1044], "q = (1/2, 1/2, 1/2)": [83, 106, 119, 146, 160, 180, 194, 210, 225, 248, 263, 283, 291, 302, 330, 348, 375, 425, 449, 465, 486, 504, 530, 579, 597, 673, 830, 874, 928, 941, 965, 1027, 1040], "q = (1, 0, 1/2) ≡ (0, 1, 1/2)": [92, 107, 124, 126, 149, 162, 183, 192, 221, 227, 247, 308, 316, 317, 330, 338, 367, 397, 438, 467, 474, 512, 528, 588, 589, 695, 849, 856, 946, 955, 957, 989, 1033], "q = (0, 0, 1/2)": [106, 126, 131, 164, 169, 171, 195, 223, 245, 251, 266, 285, 287, 329, 330, 359, 377, 412, 440, 441, 478, 504, 519, 566, 610, 675, 865, 870, 899, 944, 963, 1022, 1082]}, "dispersion_cm-1": {"(ζ, 0, 0)": {"ζ = 0": [0, 0, 0, 107, 155, 160, 178, 203, 225, 238, 269, 289, 300, 330, 370, 375, 383, 414, 437, 475, 496, 501, 530, 558, 644, 671, 851, 864, 914, 951, 979, 984, 1085], "ζ = 1/2*": [94, 106, 129, 141, 167, 175, 190, 199, 217, 232, 246, 271, 311, 343, 357, 367, 382, 421, 443, 471, 484, 492, 526, 568, 604, 685, 848, 879, 905, 953, 972, 1007, 1070], "ζ = 1": [83, 105, 160, 166, 168, 181, 192, 220, 221, 256, 264, 291, 296, 335, 353, 356, 386, 436, 436, 449, 468, 479, 528, 557, 580, 710, 826, 888, 915, 955, 966, 1032, 1044]}, "(0, ζ, 0)": {"ζ = 0": [0, 0, 0, 100, 155, 161, 185, 203, 216, 242, 266, 277, 290, 356, 371, 376, 408, 411, 435, 438, 479, 498, 555, 562, 594, 674, 832, 914, 921, 938, 976, 1023, 1041], "ζ = 1/2*": [65, 78, 118, 122, 166, 178, 191, 199, 232, 257, 260, 276, 280, 350, 366, 382, 382, 415, 439, 442, 474, 492, 539, 575, 576, 693, 832, 899, 918, 948, 971, 1028, 1041], "ζ = 1": [83, 105, 160, 166, 168, 181, 192, 220, 221, 256, 264, 291, 296, 335, 353, 356, 386, 436, 436, 449, 468, 479, 528, 557, 580, 710, 826, 888, 915, 955, 966, 1032, 1044]}, "(0, 0, ζ)": {"ζ = 0": [0, 0, 0, 106, 156, 160, 178, 206, 216, 238, 269, 289, 330, 369, 370, 375, 386, 411, 435, 437, 475, 499, 530, 558, 596, 671, 858, 864, 914, 951, 979, 1020, 1078], "ζ = 1/4*": [73, 89, 117, 124, 147, 171, 187, 206, 232, 247, 258, 293, 321, 340, 358, 367, 393, 396, 435, 444, 476, 507, 523, 560, 603, 673, 863, 864, 908, 950, 967, 1022, 1080], "ζ = 1/2": [106, 126, 131, 164, 169, 171, 195, 223, 245, 251, 266, 285, 287, 329, 330, 359, 377, 412, 440, 441, 478, 504, 519, 566, 610, 675, 865, 870, 899, 944, 963, 1022, 1082]}}, "density_of_states": {"bin_width_cm-1": 100, "percent_of_modes": [4, 17, 16, 14, 13, 10, 4, 0, 6, 10, 6]}, "mean_frequency_cm-1": 461, "mean_frequency_by_element_cm-1": {"Ca": 215, "Nb": 237, "Si": 585, "O": 492}, "debye_temperature_of_the_mean_frequency_K": 884, "widest_gap_cm-1": 116, "branch_groups": [{"branches": 25, "range_cm-1": [0, 648], "kinetic_energy_percent": {"O": 62, "Si": 14, "Ca": 12, "Nb": 12}}, {"branches": 1, "range_cm-1": [664, 710], "kinetic_energy_percent": {"O": 50, "Si": 49}}, {"branches": 7, "range_cm-1": [826, 1087], "kinetic_energy_percent": {"O": 71, "Si": 28}}], "zero_point_energy_meV_per_atom": 85.7, "vibrational_free_energy_meV_per_atom": {"50 K": 86, "100 K": 85, "200 K": 78, "298 K": 64, "600 K": -9, "1000 K": -158}, "vibrational_entropy_J_per_K_mol_atoms": {"50 K": 0.8, "100 K": 3.5, "200 K": 10.0, "298 K": 15.9, "600 K": 29.7, "1000 K": 41.4}, "isochoric_heat_capacity_J_per_K_mol_atoms": {"50 K": 2.0, "100 K": 6.3, "200 K": 12.9, "298 K": 16.8, "600 K": 22.0, "1000 K": 23.7}, "isochoric_specific_heat_at_298_K_J_per_g_K": 0.614, "mean_on_site_force_constant_N_per_m": {"Ca": 141, "Nb": 411, "Si": 711, "O": 307}, "rms_displacement_along_one_axis_at_298_K_Å": {"Ca": 0.095, "Nb": 0.06, "Si": 0.063, "O": 0.086}, "rms_displacement_along_one_axis_at_0_K_Å": {"Ca": 0.051, "Nb": 0.032, "Si": 0.04, "O": 0.057}, "rms_displacement_by_axis_at_298_K_Å": {"Ca": {"a": 0.09, "b": 0.075, "c": 0.122}, "Nb": {"a": 0.058, "b": 0.059, "c": 0.063}, "Si": {"a": 0.061, "b": 0.066, "c": 0.063}, "O": {"a": 0.085, "b": 0.085, "c": 0.089}}}, "structure": {"cell": {"a": 6.786, "b": 8.62, "c": 4.635, "beta": 100.37}, "sites": [["Ca", "2a", 0, 0, 0], ["Nb", "2a", 0, 0.6116, 0], ["Si", "4c", 0.2139, 0.2865, 0.4191], ["O", "2b", 0, 0.2257, 0.5], ["O", "4c", 0.126, 0.7954, 0.2796], ["O", "4c", 0.189, 0.4469, 0.2357], ["O", "4c", 0.2271, 0.6457, 0.7896]], "relaxed_in": "r²SCAN", "starting_structure": "a calculated one from the Open Quantum Materials Database"}, "ground_state": {"method": "r²SCAN", "program": "dft", "energy_above_hull_meV_per_atom": 44, "magnetic_order": "ferromagnetic", "kind_of_order_is_decided_in_this_method": false}, "notes_on_the_results": {"notes": ["For the interpolation, each force constant, apart from the dipoles' part, which is summed by Ewald's method, is shared among its pair's periodic images, with weights that fall as the seventh power of their distance, and the shares are then adjusted to meet Born and Huang's conditions of rotational invariance and zero stress. That leaves the modes at the superlattice's own wavevectors as they were calculated.", "The zone's boundary is listed only where a wave doubles the cell. The softest mode there has 36% of its kinetic energy on O, 36% on Nb, 15% on Ca and 14% on Si.", "The forces are those of its calculated ferromagnetic order at 0 K.", "The dispersion's lines are in the reciprocal axes of the conventional cell, and run from Γ up to the wave that doubles the primitive cell. A point with * is interpolated, which is least sure for the lowest branches, and can make a real mode imaginary, or an imaginary one real. At ζ = 0 the longitudinal modes have their shift for that direction. On a superlattice under 10 Å across, a low mode with * can be off by half or more, as one was in our test of HfVGe.", "The remaining notes are on the crystal's structure and ground state.", "The magnetic order is undecided, since the lowest states are too close to rank with confidence.", "The gap depends on the order: in r²SCAN and on the same k-points, another state, with opposed spins and no net moment, has a gap that is 0.15 eV wider.", "Without a U, the gap in r²SCAN of a compound with moments on an open d shell can be several times too narrow."]}, "run_times": {"this_property": ["r²SCAN single point, 155 runs (spin-polarised): from 14 s (11 atoms, 384 k-points) to 2.1 min (22 atoms, 192 k-points) on 16 vCPUs, summing to 2.1 h.", "PBEsol+U single point, 5 runs (11 atoms, spin-polarised): from 9 s (48 k-points, light settings) to 49 s (324 k-points) on 4 vCPUs (Intel Xeon), summing to 97 s.", "PBEsol+U search for the lowest filling of the orbitals, 2 runs (11 atoms, 24 k-points, spin-polarised, light settings): 11 to 44 s each on 4 vCPUs (Intel Xeon).", "PBEsol+U relaxation (11 atoms, 75 k-points, spin-polarised, 6 steps): 30 s on 4 vCPUs (Intel Xeon).", "PBEsol+U single point with band energies, 3 runs (11 atoms, 324 k-points, spin-polarised): from 10 s (bands at 115 k-points) to 18 s (bands at 32 k-points) on 16 vCPUs, summing to 42 s.", "PBEsol+U DFPT permittivity and Born charges with their ground state (11 atoms, 120 k-points, further k-points of its own for the field's response, spin-polarised): 33 s on 16 vCPUs (Intel Xeon).", "phonopy, phonon spectrum and thermal properties from given force constants (11 atoms): 8 s on 4 vCPUs (Intel Xeon).", "phonopy, phonon spectrum and thermal properties from given force constants (11 atoms): 22 s on 1 vCPU (Intel Xeon).", "phonopy, phonon density of states from given force constants (11 atoms): 9 s on 1 vCPU (Intel Xeon).", "phonopy, phonon dispersion from given force constants (11 atoms): 1 s on 1 vCPU (Intel Xeon).", "Together these used 34 vCPU-hours."]}}